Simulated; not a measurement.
{"material": "amorphous Ga₅Hf₅Te₉₀ oxide", "family": "optical oxide films and glasses", "design": {"base": "Te", "second": "Hf", "second_percent": 5, "third": "Ga", "third_percent": 5, "fourth": null, "fourth_percent": 0}, "nominal_atomic_percent": {"Ga": 1.68, "Hf": 1.68, "O": 66.39, "Te": 30.25}, "method": "One cell of this glass, which learned potentials quenched from the melt and DFT then relaxed. One cell's values scatter about the glass's. Springs kept the hot anions from pairing. So fast a quench leaves more disorder than a real glass has, and the composition may really crystallise or unmix. VASP then calculated the cells in r²SCAN+rVV10 at one k-point, without spin. A cell counts as relaxed if no force is over 0.15 eV/Å. A learned potential proposes how the ions follow a strain or a field, and directions in which it slides are pinned. That can leave one cell's modulus a fifth too high. The moduli are Voigt's averages, an upper bound. Neighbours are counted within 1.32 times the cation's usual distance to its three nearest anions, and their means are over the cations. The mean bond length averages each kind of bond's median. The formation energy is from the elements' crystals and molecules, whose runs had their own cutoff and k-meshes, with no correction. The electrons' responses are plain r²SCAN's. The spectrum is of independent electrons on a finer mesh, with the empty bands raised by HSE06's shift. Tauc's line is fitted where α is 30,000 to 200,000 per cm, and no gap is given where it ends well below the cells' lowest transitions. The index is at 633 nm, from ε∞ in a finite field, with that spectrum's dispersion.", "check_against_measurements": {"summary": "Against measurements on dense films and bulk glasses of oxides and oxynitrides, this method's mean error, and its root-mean-square error in a change, were: density 1% low and 5% (45 cases); Young's modulus 18% low and 21% (29 cases); index 1% high and 3% (34 cases); dielectric constant κ 3% low and 37% (76 cases); Tauc gap 13% low and 23% (31 cases, and 1 with no value). Over amorphous materials of all sorts, they were 1% high and 2% for 50 bond lengths, and 1% high and 13% for 53 coordination numbers. No formation energy or thermal conductivity was compared.", "properties": {"density": {"bar": "met", "least_change_taken_as_resolved": "12%"}, "Young's modulus": {"bar": "missed, with an error in a change of 21% (23% among films), against a bar of 11% and 64% for predicting no change", "least_change_taken_as_resolved": "26%"}, "refractive index": {"bar": "missed, with an error in a change of 4.1% among films, against a bar of 3.5% and 19% for predicting no change", "least_change_taken_as_resolved": "7%"}, "dielectric constant κ": {"bar": "missed, with an error in a change of 37% (45% among films), against a bar of 15% and 90% for predicting no change", "least_change_taken_as_resolved": "57%"}, "Tauc gap": {"bar": "missed, with an error in a change of 23%, against a bar of 9% and 39% for predicting no change", "least_change_taken_as_resolved": "26%"}, "mean bond length": {"bar": "missed, with an error in a change of 2.7% among films, against a bar of 2% and 22% for predicting no change", "least_change_taken_as_resolved": "4%"}, "mean coordination number": {"bar": "missed, with an error in a change of 13% (15% among films), against a bar of 10% and 69% for predicting no change", "least_change_taken_as_resolved": "17%"}}}, "atoms_in_the_cell": {"Ga": 2, "Hf": 1, "O": 67, "Te": 31}, "density_g_per_cm3": 5.56, "youngs_modulus_gpa": 52.305, "mean_coordination": 4.088, "mean_bond_length_angstrom": 1.955, "formation_energy_ev_per_atom": -1.199, "static_dielectric_constant": 25.956, "refractive_index": 2.177, "tauc_gap_ev": 3.655, "bulk_modulus_gpa": 38.022, "shear_modulus_gpa": 20.581, "electronic_dielectric_constant": 4.462, "hse06_gap_between_levels_at_gamma_ev": 3.808, "failures": [], "structure_from_the_learned_potential": {"cubic_cell_side_angstrom": 11.528, "positions_angstrom": {"Ga": [[6.93, 1.085, 2.197], [6.912, 3.706, 9.599]], "Hf": [[4.086, 6.003, 9.075]], "O": [[8.251, 1.417, 8.551], [0.947, 10.603, 2.28], [2.109, 6.116, 2.006], [5.303, 1.814, 1.373], [7.237, 5.981, 6.788], [10.704, 7.901, 8.434], [8.027, 7.465, 4.031], [4.106, 7.851, 10.052], [2.752, 2.011, 8.741], [9.11, 10.247, 8.017], [5.833, 8.146, 2.564], [0.155, 10.107, 9.761], [3.782, 9.993, 4.769], [10.341, 8.759, 3.338], [1.146, 0.992, 6.938], [6.628, 9.832, 4.608], [3.028, 0.831, 2.732], [10.035, 5.782, 6.751], [4.575, 11.302, 9.513], [10.681, 6.544, 1.331], [8.359, 0.668, 5.846], [2.85, 1.03, 11.254], [1.171, 3.182, 11.007], [10.843, 9.39, 0.749], [8.792, 0.279, 2.686], [1.56, 3.885, 3.592], [8.683, 6.425, 10.54], [3.338, 5.425, 10.997], [6.195, 4.086, 4.516], [7.558, 3.192, 11.206], [6.315, 10.868, 1.948], [8.445, 4.249, 8.687], [1.58, 7.658, 11.234], [10.894, 11.392, 4.607], [10.239, 2.737, 0.344], [5.305, 9.632, 7.086], [0.242, 5.995, 3.641], [7.108, 8.178, 8.943], [7.404, 6.351, 1.261], [4.936, 7.038, 7.496], [0.651, 3.669, 8.302], [9.381, 11.275, 10.991], [2.034, 9.783, 7.065], [3.257, 4.474, 8.104], [7.532, 8.862, 0.091], [7.899, 2.696, 2.241], [4.762, 5.635, 1.959], [0.216, 1.474, 2.854], [6.222, 2.422, 6.63], [11.231, 5.384, 10.355], [6.145, 1.341, 3.931], [3.581, 4.266, 5.085], [2.177, 7.042, 8.498], [5.786, 5.123, 9.548], [11.317, 1.207, 9.71], [9.956, 2.843, 6.779], [2.981, 3.278, 1.241], [3.824, 0.427, 6.846], [7.066, 10.914, 9.938], [1.319, 9.3, 4.401], [1.286, 5.102, 6.173], [2.985, 9.91, 11.459], [5.117, 6.538, 4.784], [10.128, 3.97, 2.863], [5.855, 2.156, 9.464], [0.544, 7.638, 6.273], [9.442, 8.664, 5.961]], "Te": [[2.111, 5.504, 4.447], [10.591, 6.994, 11.005], [0.358, 8.724, 2.168], [4.009, 2.441, 2.626], [10.72, 9.367, 7.243], [6.586, 7.932, 7.131], [11.303, 11.281, 11.155], [2.386, 8.679, 9.852], [5.201, 4.991, 5.911], [8.578, 9.758, 10.003], [4.294, 11.266, 11.391], [6.368, 0.629, 8.53], [3.055, 2.94, 10.839], [5.209, 10.893, 5.668], [8.648, 4.532, 6.853], [2.375, 0.106, 8.045], [9.808, 7.338, 4.577], [2.545, 8.67, 5.657], [0.219, 4.693, 2.188], [9.976, 1.33, 3.723], [8.752, 3.835, 0.995], [2.119, 3.145, 7.247], [0.417, 6.279, 7.673], [6.305, 6.279, 2.956], [11.025, 3.113, 9.981], [7.277, 9.497, 2.858], [3.434, 6.709, 0.87], [9.612, 1.033, 7.252], [1.297, 0.1, 3.853], [7.22, 2.432, 5.06], [6.974, 7.11, 11.066]]}}, "structure_relaxed_by_dft": {"cubic_cell_side_angstrom": 11.687, "positions_angstrom": {"Ga": [[7.095, 1.16, 2.235], [7.027, 3.904, 9.702]], "Hf": [[4.122, 6.063, 9.143]], "O": [[8.345, 1.461, 8.724], [0.866, 10.713, 2.251], [2.288, 5.828, 2.051], [5.364, 1.705, 1.36], [7.316, 6.116, 6.875], [10.954, 8.096, 8.392], [8.288, 7.644, 4.208], [4.105, 7.909, 10.146], [2.699, 1.945, 8.902], [9.223, 10.375, 8.079], [6.018, 8.333, 2.704], [0.034, 10.384, 9.582], [3.906, 10.081, 4.952], [10.525, 8.953, 3.179], [1.103, 0.734, 7.056], [6.726, 10.072, 4.711], [3.203, 0.682, 2.762], [10.119, 5.991, 6.78], [4.718, 11.687, 9.841], [10.959, 7.04, 1.302], [8.263, 0.899, 6.015], [2.805, 0.911, 11.456], [0.926, 2.833, 11.272], [11.207, 9.47, 0.422], [8.998, 0.611, 2.683], [1.62, 3.719, 3.81], [9.049, 6.785, 10.723], [3.555, 5.461, 11.159], [6.186, 4.189, 4.454], [7.558, 4.431, 11.393], [6.531, 11.059, 2.031], [8.559, 4.463, 8.777], [1.644, 7.59, 11.396], [11.057, 11.493, 4.549], [9.857, 2.689, 0.061], [5.557, 9.963, 7.265], [0.165, 5.702, 3.626], [7.174, 8.292, 8.986], [7.764, 6.687, 1.447], [4.934, 7.234, 7.576], [0.784, 3.789, 8.665], [9.428, 11.235, 11.11], [2.224, 9.754, 7.237], [3.339, 4.476, 8.158], [7.513, 8.928, 11.634], [7.741, 2.917, 2.001], [5.091, 5.821, 1.871], [0.282, 1.47, 2.919], [6.271, 2.75, 6.624], [11.256, 5.083, 11.266], [6.292, 1.453, 3.961], [3.562, 4.346, 5.211], [2.133, 7.015, 8.638], [5.8, 5.173, 9.366], [11.11, 1.275, 9.713], [10.045, 2.963, 7.039], [2.928, 3.11, 1.289], [3.851, 0.432, 6.937], [7.138, 11.001, 10.003], [1.349, 9.458, 4.52], [1.184, 5.023, 6.315], [3.007, 9.982, 11.494], [5.147, 6.597, 4.72], [10.401, 3.513, 2.909], [6.221, 2.234, 9.949], [0.717, 7.6, 6.254], [9.788, 8.999, 5.945]], "Te": [[1.995, 5.465, 4.617], [11.01, 6.926, 11.124], [0.341, 8.783, 1.974], [4.087, 2.299, 2.634], [10.891, 9.725, 7.431], [6.602, 8.073, 7.21], [11.314, 11.421, 11.081], [2.39, 8.66, 9.998], [5.237, 5.038, 5.88], [8.553, 9.735, 10.082], [4.283, 11.359, 11.659], [6.446, 0.73, 8.853], [2.82, 2.801, 11.06], [5.258, 11.113, 5.801], [8.722, 4.752, 6.932], [2.416, 0.013, 8.121], [10.092, 7.672, 4.611], [2.608, 8.755, 5.712], [0.396, 4.265, 2.37], [10.242, 1.471, 3.811], [8.87, 4.023, 1.027], [2.118, 3.196, 7.489], [0.358, 6.45, 7.718], [6.463, 6.464, 3.072], [11.028, 3.17, 10.103], [7.408, 9.698, 3.013], [3.504, 6.655, 0.938], [9.626, 1.156, 7.346], [1.229, 11.601, 3.876], [7.318, 2.579, 5.091], [7.276, 7.022, 11.352]]}}, "run_times": ["melt and quench on the learned potential PET-MAD-S 1.6 (with VASP's single points, to correct its pressure), 6 runs (99 to 101 atoms): 5,011 to 6,570 s each on 4 vCPUs (AMD EPYC, Intel Xeon).", "r²SCAN+rVV10 relaxation in VASP, 6 runs (99 to 101 atoms): 615 to 4,354 s each on 16 vCPUs (AMD EPYC, Intel Xeon).", "r²SCAN response to a field in VASP, 4 runs (101 atoms): 802 to 1,780 s each on 16 vCPUs (AMD EPYC, Intel Xeon).", "r²SCAN+rVV10 force constants in VASP, 4 runs (101 atoms): 1,060 to 1,456 s each on 16 vCPUs (AMD EPYC, Intel Xeon).", "r²SCAN+rVV10 elastic constants in VASP, 6 runs (99 to 101 atoms): 882 to 3,478 s each on 16 vCPUs (AMD EPYC, Intel Xeon).", "HSE06 levels in VASP, 4 runs (101 atoms): 155 to 244 s each on 16 vCPUs (AMD EPYC, Intel Xeon).", "r²SCAN optical spectrum in VASP, 4 runs (101 atoms): 380 to 1,371 s each on 16 vCPUs (AMD EPYC, Intel Xeon)."]}